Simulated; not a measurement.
{"formula": "Pb2BiVO6", "space_group": "Pnma", "property": "Bader charges", "method": {"name": "r²SCAN, with Bader's analysis of the density", "program": "our DFT code", "known_error": "In our tests on over 100 crystals, our DFT code's and VASP's mean charges of an element differed by 0.01 e in the median, and by about 0.3 e at most, in perchlorates, where our DFT code's match a calculation with all the electrons."}, "notes": ["Sites are numbered by element in the order of the structure's list, and are given only where an element's atoms differ by 0.05 e or more.", "A Bader charge is not an oxidation state: in a salt it's usually smaller, and in an alloy it also counts how the atoms share the space.", "Our own script averages the atoms' charges, and gives any maximum of the density on a bond between two like atoms of a non-metal or metalloid to those atoms.", "The values leave out spin–orbit coupling.", "The remaining notes are on the crystal's structure and ground state.", "With spin–orbit coupling a gap in r²SCAN is usually too narrow, so it needn't be nearer the real one than the gap without."], "caution": "The crystal's structure or ground state is in some doubt; see the notes after the results.", "structure": {"cell": {"a": 12.168, "b": 5.809, "c": 9.817}, "sites": [["Pb", "4c", 0.1179, 0.25, 0.2095], ["Pb", "4c", 0.0909, 0.25, 0.7826], ["Bi", "4c", 0.4082, 0.25, 0.0166], ["V", "4c", 0.2897, 0.25, 0.5435], ["O", "4c", 0.2475, 0.25, 0.3784], ["O", "4c", 0.4279, 0.25, 0.5655], ["O", "8d", -0.0035, 0.0003, 0.6408], ["O", "8d", 0.2661, 0.5162, 0.1266]], "relaxed_in": "r²SCAN", "starting_structure": "a calculated one from the Materials Project"}, "values": {"mean_charges_e": {"Pb": 1.41, "Bi": 1.95, "V": 2.22, "O": -1.17}, "charges_of_unlike_sites_e": {"O1": -1.11, "O2": -1.11, "O3": -1.25, "O4": -1.14}, "mean_basin_volumes_Å3": {"Pb": 24.9, "Bi": 20.9, "V": 7.6, "O": 15.9}}, "ground_state": {"method": "r²SCAN", "program": "our DFT code", "energy_above_hull_meV_per_atom": 20, "magnetic_order": "none"}, "notes_on_the_results": {"notes": ["The remaining notes are on the crystal's structure and ground state.", "The crystal's relaxation moved far from the starting structure.", "Another structure of this formula, one from the Materials Project in space group P2_1/c, lies 20 meV per atom below the crystal.", "The ground state's band edges weren't searched for again with spin–orbit coupling, so its gap with that may be too wide.", "Without spin–orbit coupling, a wide gap in r²SCAN of an oxide of Bi is typically within about 10% of the measured edge of absorption."]}, "run_times": {"this_property": ["Our DFT code, r²SCAN single point with Bader charges (40 atoms, 60 k-points): 44 s on 16 vCPUs (Intel Xeon)."]}}